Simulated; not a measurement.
{"formula": "Nb2SbO7F", "space_group": "Cmmm", "property": "effective masses", "method": {"name": "r²SCAN without spin–orbit coupling or phonons, as the bare bands' conductivity masses, averaged over each edge's carriers at 300 K", "program": "The DFT code and BoltzTraP2 26.3.1", "known_error": "In our tests against HSE06 with spin–orbit coupling, r²SCAN's mean masses were 8% off for the electrons of 12 semiconductors and 13% off for the holes of nine, which were mostly too light."}, "notes": ["A carrier's mass is the harmonic mean over directions.", "The distance to the next band is the least at one k-point, among the states within 0.1 eV of the edge.", "Coordinates of k are in the reciprocal axes of the conventional cell.", "The remaining notes are on the crystal's structure and ground state.", "The gap in r²SCAN is typically 20 to 30% too narrow, by our tests."], "values": {"electron_mass_mₑ": 0.37, "electron_masses_by_direction_mₑ": {"along a": 0.3, "along b": 0.34, "along c": 0.55}, "electron_density_of_states_mass_mₑ": 0.37, "effective_density_of_conduction_states_at_300_K_per_cm3": 5.8e+18, "conduction_bottom_at": "Γ", "distance_to_the_next_conduction_band_eV": 0.2, "hole_mass_mₑ": 2.4, "hole_masses_by_direction_mₑ": {"along c": 1.2, "along a": 3.6, "along b": 7.8}, "hole_density_of_states_mass_mₑ": 4.9, "effective_density_of_valence_states_at_300_K_per_cm3": 2.7e+20, "valence_top_at": "near k = (0.33, 0, 0.5)", "distance_to_the_next_valence_band_eV": 0.12}, "structure": {"cell": {"a": 6.45, "b": 10.726, "c": 3.817}, "sites": [["Nb", "4i", 0, 0.304, 0], ["Sb", "2a", 0, 0, 0], ["O", "2d", 0, 0, 0.5], ["O", "4j", 0, 0.3207, 0.5], ["O", "8p", 0.1871, 0.1481, 0], ["F", "2b", 0.5, 0, 0]], "relaxed_in": "r²SCAN", "starting_structure": "a calculated one, made by putting other elements into a structure from the Materials Project or the Crystallography Open Database and relaxing it with the learned potential PET-OMat"}, "ground_state": {"method": "r²SCAN", "program": "dft", "energy_above_hull_meV_per_atom": 0, "magnetic_order": "none"}, "run_times": {"this_property": ["r²SCAN single point with band energies, 3 runs (11 atoms, 72 k-points): from 6 s (bands at 1 k-point) to 14 s (bands at 126 k-points) on 4 vCPUs (AMD EPYC), summing to 31 s.", "r²SCAN single point with band energies, 4 runs (11 atoms, 72 k-points): from 8 s to 12 s (both of those: bands at 320 k-points) on 16 vCPUs (AMD EPYC), summing to 39 s.", "BoltzTraP2, band interpolation and Boltzmann transport (11 atoms, 5 bands, 700 irreducible k-points): 33 s on 4 vCPUs (AMD EPYC).", "Together these used 15 vCPU-minutes."]}}